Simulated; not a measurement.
{"formula": "TiNi4Zn3", "space_group": "Pmma", "property": "optical response and colour of a metal", "method": {"name": "r²SCAN", "program": "dft", "known_error": "In our tests on 21 metals, its reflectance near 633 nm missed the measured one by 4 percentage points in the median, but by 19 to 28 in copper, TiN and AuAl₂, and in an earlier test by 38 in VN."}, "notes": ["The spectrum is that of independent particles, without local fields or spin–orbit coupling. The free electrons' damping isn't calculated, but taken as 0.1 eV. The transitions between bands are smeared by 0.1 eV, and their lifetimes, which would smooth peaks and dips, are left out.", "A reflectance is a flat surface's at normal incidence, and the colour is that of its mirror reflection in daylight. They and ε are means over polarisations. The film is free-standing and has that mean ε, and the sunlight is AM1.5G. The sphere is far smaller than the wavelength, and a value for a range is a mean over photon energy. The dip is the lowest clear local minimum from 390 to 750 nm, and its place is only rough.", "The lowest plasmon is taken as the first energy at which ε₁ rises through zero with an ε₂ under 2, or under 5 if that zero is sharp. The strongest peak of energy loss can lie far higher. Over 8 eV ε₁ often grazes zero, so the plasmon can be many eV wide, and another zero could have counted. Its energy hasn't been tested against measurement."], "values": {"unscreened_plasma_energy_of_free_electrons_eV": 3.51, "least_unscreened_plasma_energy_over_polarisations_eV": 2.45, "polarisation_of_plasmon_and_onset": "along a", "lowest_plasmon_eV": 13.96, "interband_onset_eV": null, "reflectance_percent": {"450 nm": 55, "550 nm": 57, "633 nm": 55, "650 nm": 55}, "permittivity_at_633_nm": {"ε1": 2.7, "ε2": 24}, "dip_in_reflectance": {"wavelength_nm": 400, "reflectance_percent": 51}, "interband_ε2": {"0.5 eV": 63, "0.75 eV": 68, "1 eV": 40, "1.25 eV": 27, "1.5 eV": 24, "2 eV": 24, "3 eV": 15, "5 eV": 6.6}, "colour_CIELAB": {"L*": 80, "a*": -2, "b*": 1, "C*": 2}, "sunlight_absorbed_by_an_opaque_piece_percent": 40, "daylight_through_a_10_nm_film_percent": 18, "width_of_hyperbolic_range_eV": 0.0, "absorption_of_a_small_sphere_in_water_um2_per_um3": {"400 to 700 nm": 13, "700 to 1350 nm": 5.1}, "mean_interband_ε2_from_800_to_2500_nm": 43}, "structure": {"cell": {"a": 8.348, "b": 5.389, "c": 4.246}, "sites": [["Ti", "2a", 0, 0, 0], ["Ni", "4h", 0, 0.2544, 0.5], ["Ni", "4k", 0.25, 0.2566, 0.0872], ["Zn", "2b", 0, 0.5, 0], ["Zn", "2e", 0.25, 0, 0.5708], ["Zn", "2f", 0.25, 0.5, 0.5827]], "relaxed_in": "r²SCAN", "starting_structure": "a calculated one from the Alexandria database"}, "ground_state": {"method": "r²SCAN", "program": "dft", "energy_above_hull_meV_per_atom": 16, "magnetic_order": "none"}, "notes_on_the_results": {"notes": ["The free electrons' plasma energy is 3.51 eV (4.0 along a, 2.5 along b and 3.8 along c). The plasmon is given for light polarised along a, where the crystal conducts best. That polarisation's ε₁ first rises through zero at 0.54 eV, but with an ε₂ of 76 that is too damped to count as a plasmon. The lowest zero that is sharp, or has little loss, is the plasmon at 13.96 eV.", "For light polarised along a, the ε₂ of the transitions between bands is already over 1 at 0.3 eV, the lowest energy that is looked at, so no onset is given. A clear window, in which it stays under 1 just above the plasmon, is looked for only where the plasmon lies under 5 eV.", "At 633 nm, depending on the polarisation, it reflects 55% along a, 58% along b and 53% along c, a contrast of 5 points.", "The absorption of a small sphere of it in water has no strong, clear peak between 0.5 and 5 eV, but rises to 79 μm² per μm³ by 5 eV. The sphere's plasmon needs ε₁ near −3.5 and a small ε₂.", "From 0.85 eV to 1.60 eV, ε₁ is negative for one polarisation and positive for another, and that is the widest of several such stretches. But to count as hyperbolic it has to be larger in size than ε₂ in both, and no such range is 0.05 eV wide. Within that stretch it comes nearest at 1.39 eV, where ε is −6.9 + 24i along a, 7.8 + 27i along b and −4.3 + 24i along c."]}, "run_times": {"this_property": ["r²SCAN single point with independent-particle optics (16 atoms, 320 k-points, 160-point k-mesh for the optics, 234 bands, k·p interpolation between the k-points): 6.1 min on 4 vCPUs (Intel Xeon)."]}}